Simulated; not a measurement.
{"formula": "Nb2CoB2", "space_group": "P4/mbm", "property": "a calculation that gave no result", "of": {"calculation": "magnetocrystalline anisotropy", "settings": {"functional": "r2SCAN", "self-consistent": false}}, "method": {"name": "magnetocrystalline anisotropy, for the crystal as relaxed in r²SCAN", "program": "dft"}, "notes": ["The remaining notes are on the crystal's structure and ground state.", "r²SCAN puts the magnetic metals Cr, Fe and Co too low in energy beside many of their compounds, so one that has been made can seem unstable, most of all where that element is among its competing phases.", "r²SCAN can give a metal moments that are too large, or that the real one lacks, and can choose the wrong order."], "structure": {"cell": {"a": 5.866, "c": 3.292}, "sites": [["Nb", "4g", 0.1817, 0.6817, 0], ["Co", "2b", 0, 0, 0.5], ["B", "4h", 0.3922, 0.8922, 0.5]], "relaxed_in": "r²SCAN", "starting_structure": "a calculated one from the Alexandria database"}, "ground_state": {"method": "r²SCAN", "program": "dft", "energy_above_hull_meV_per_atom": 17, "magnetic_order": "ferromagnetic"}, "notes_on_the_results": {"notes": ["The anisotropy is not settled, since the spins' response to spin–orbit coupling comes out unstable. An unstable response may be the method's fault, or the calculated collinear order may be no minimum."]}, "run_times": {"this_calculation": ["r²SCAN single point with force-theorem magnetic anisotropy, stopped by an error, 3 runs (10 atoms, 432 k-points, spin-polarised): 25 to 48 s each on 16 vCPUs (AMD EPYC), summing to 1.7 min."]}}